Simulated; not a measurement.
{"formula": "Hf2AsPS2", "space_group": "Imm2", "property": "relaxed structure and formation energy", "method": {"name": "r²SCAN", "program": "dft", "known_error": "On compounds other than oxides and halides in our tests, it missed measured formation enthalpies by 0.06 eV per atom and volumes by 1.6% on average. Its competing phases and elements may have used one too. Put on one zero, their energies agreed within 0.13 meV per atom in nine of ten, but about one magnetic run in fifty ended in another state."}, "notes": ["A learned potential took the relaxation's first steps, and DFT finished it. No distortion of lower symmetry was looked for, except any that an order of spins or orbitals brings, so the crystal may be unstable against one.", "The values with spin–orbit coupling rest on a further run, with no atom moved. All the others leave it out.", "The hull is built from a list of measured and predicted phases of these elements, in the same method. Most of those were relaxed by a learned potential and then loosely by DFT, which in a few left the potential's cell as it was.", "In our tests the cohesive energies of 22 transition metals missed by 0.4 eV per atom on average, and a compound carries its elements' errors in proportion.", "The states at the Fermi level are averaged over about 0.1 eV.", "Our list of phases has no other structure of this formula, so none was compared."], "values": {"formation_energy_eV_per_atom": -1.382, "energy_above_hull_meV_per_atom": 1, "cohesive_energy_eV_per_atom": 5.53, "band_gap_eV": 0.0, "states_at_fermi_level_per_eV_per_atom": 0.15, "unenhanced_sommerfeld_coefficient_mJ_per_K2_per_mol_of_atoms": 0.35, "density_g_per_cm3": 7.98, "volume_Å3_per_atom": 18.27, "magnetic_order": "none", "formation_energy_with_spin_orbit_eV_per_atom": -1.379, "band_gap_with_spin_orbit_eV": 0.0, "states_at_fermi_level_with_spin_orbit_per_eV_per_atom": 0.14, "dimensions_of_bonding": 3, "is_polar": true, "nearest_neighbours_Å": {"As–P": 2.32, "Hf–S": 2.58}, "neighbours": {"Hf": "4 S (2 at 2.58, 1 at 2.66 and 1 at 2.67 Å), 2 P at 2.75 Å, 2 As at 2.82 Å and 1 Hf at 3.34 Å", "As": "2 P at 2.32 and 2.66 Å and 4 Hf at 2.82 Å", "P": "2 As at 2.32 and 2.66 Å and 4 Hf at 2.75 Å", "S": "4 Hf (2 at 2.58, 1 at 2.66 and 1 at 2.67 Å)"}, "lowest_mixture_of_other_formulas": [{"formula": "HfAsS", "space_group": "Immm", "share_of_atoms": 0.5, "formation_energy_eV_per_atom": -1.341, "structure_is_from": "Alexandria"}, {"formula": "HfPS", "space_group": "Immm", "share_of_atoms": 0.5, "formation_energy_eV_per_atom": -1.426, "structure_is_from": "Alexandria"}], "energy_above_that_mixture_meV_per_atom": 1}, "structure": {"cell": {"a": 3.576, "b": 12.307, "c": 4.982}, "sites": [["Hf", "4d", 0, 0.3643, 0], ["As", "2a", 0, 0, 0.2187], ["P", "2a", 0, 0, 0.7529], ["S", "4d", 0, 0.2867, 0.5005]], "relaxed_in": "r²SCAN", "before_relaxation": {"source": "a calculated one from the Open Quantum Materials Database", "space_group": "Imm2", "cell": {"a": 3.56, "b": 12.318, "c": 5.001}, "sites": [["Hf", "4d", 0, 0.3639, 0], ["As", "2a", 0, 0, 0.2175], ["P", "2a", 0, 0, 0.7495], ["S", "4d", 0, 0.2884, 0.5007]]}}, "notes_on_the_results": {"notes": ["Through its 2 P and 4 S, Hf shares edges with 7 Hf, and corners with 4 Hf (Hf–P/S–Hf 126 to 138°). That count leaves out As.", "The formation energy is relative to hcp Hf, black As (not its usual form), black P (measured enthalpies usually start from red P or else from white P, which lies higher) and orthorhombic S₈.", "No lower state came from starting with parallel spins.", "It has no gap, as the valence and conduction bands overlap, by at least 0.30 eV.", "With spin–orbit coupling it has no gap, as the valence and conduction bands overlap by at least 0.28 eV. Without it there is none, as they overlap by at least 0.30 eV. The two overlaps come from different k-points, so a change in them needn't all be the coupling's."]}, "run_times": {"relaxation_and_ground_state": ["The learned potential PET-MAD, first guess at the structure, which DFT may not use (6 atoms): 10 s on 4 vCPUs (AMD EPYC).", "r²SCAN single point, 5 runs (6 atoms): from 9 s (320 k-points, light settings) to 26 s (800 k-points) on 4 vCPUs (AMD EPYC), summing to 84 s.", "r²SCAN relaxation (6 atoms, 320 k-points, 7 steps): 31 s on 4 vCPUs (AMD EPYC).", "r²SCAN single point with band energies, 2 runs (6 atoms, 384 k-points): 13 s (bands at 306 k-points) and 24 s (bands at 1,204 k-points) on 16 vCPUs (AMD EPYC).", "r²SCAN single point with band energies, 2 runs (6 atoms, 384 k-points): 17 s (bands at 58 k-points) and 17 s (bands at 35 k-points) on 4 vCPUs (AMD EPYC).", "r²SCAN single point with density of states (6 atoms, 243 k-points, 1,944-point k-mesh for the density of states): 20 s on 4 vCPUs (AMD EPYC).", "r²SCAN+SOC single point with density of states (6 atoms, 243 k-points, 1,944-point k-mesh for the density of states): 33 s on 16 vCPUs (AMD EPYC).", "r²SCAN+SOC single point with band energies (6 atoms, 243 k-points, bands at 13 k-points): 12 s on 16 vCPUs (AMD EPYC).", "Together these used 34 vCPU-minutes."]}}